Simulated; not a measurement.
{"formula": "AgSO4", "space_group": "Pnma", "property": "magnetic ordering temperature, exchange couplings and magnons", "method": {"name": "r²SCAN fit to collinear orders' energies, with a classical Monte Carlo", "program": "The DFT code and UppASD 6.0.2", "known_error": "Our tests had too few crystals with such spins to give its error."}, "notes": ["The couplings are from the energies of collinear orders, with the relaxed crystal held. 15 runs were made, in cells of up to 48 atoms. The k-meshes have 30 to 60 points.", "The magnons are from linear spin-wave theory without anisotropy.", "The Curie–Weiss temperature is much rougher than an ordering temperature, and can have the wrong sign where couplings compete.", "A coupling's neighbours are the number of such pairs that an atom of its first site has, on average.", "With the same couplings, quantum spins S would have mean-field and Curie–Weiss temperatures (S + 1)/S times as large as these classical ones.", "The remaining notes are on the crystal's structure and ground state.", "r²SCAN can choose the wrong magnetic order, or give one to a crystal that really has none."], "caution": "Some of these results are doubtful; see the notes after them.", "values": {"neel_temperature_K": 139, "mean_field_temperature_K": 250, "curie_weiss_temperature_K": -234, "model_keeps_the_order": true, "magnon_bandwidth_meV": 165, "fastest_magnon_speed_km_per_s": 86, "slowest_magnon_speed_km_per_s": 29, "mean_spins_with_what_they_induce_μB": {"Ag": 0.8}, "chief_couplings": [{"pair": "Ag–Ag", "distance_Å": 3.64, "neighbours": 2, "spins": "opposed", "J_meV": -25.2}, {"pair": "Ag–Ag", "distance_Å": 5.05, "neighbours": 4, "spins": "parallel", "J_meV": 0.5}, {"pair": "Ag–Ag", "distance_Å": 6.23, "neighbours": 4, "spins": "opposed", "J_meV": -3.1}]}, "structure": {"cell": {"a": 8.721, "b": 7.282, "c": 5.097}, "sites": [["Ag", "4a", 0, 0, 0], ["S", "4c", 0.189, 0.25, 0.461], ["O", "4c", 0.142, 0.25, 0.7343], ["O", "4c", 0.3654, 0.25, 0.4435], ["O", "8d", 0.1411, 0.0796, 0.3286]], "relaxed_in": "r²SCAN", "starting_structure": "a guess, made by putting other elements into another crystal's structure, and relaxing or resizing it with learned potentials"}, "ground_state": {"method": "r²SCAN", "program": "dft", "energy_above_hull_meV_per_atom": 0, "magnetic_order": "antiferromagnetic"}, "notes_on_the_results": {"notes": ["They are fitted to E = −Σ J e·e over pairs of unit vectors, so a positive J favours parallel spins. There are 7 couplings, out to 7.3 Å, which take in those of longer bonds. Of the couplings, 4 are too small to tell from none, and taken as none. The fit misses the energies by 0.79 meV per spin, where those energies span 63 meV per spin. So large a misfit could hide weak couplings that matter, so the results are rough. Divalent silver is like divalent copper, for which KCuF₃ came out over four times too warm, and it has hardly been tested here.", "All of one atom's couplings add up to: Ag +64.6 meV. In such a sum each counts as positive where it favours this order. In the model, parallel spins lie 63 meV per spin above this order, with the structure held.", "In the model this order is stable against every small turn, so no spiral, canting or other order lies lower.", "The remaining notes are on the crystal's structure and ground state.", "Without a U, the gap in r²SCAN of a compound with moments on an open d shell can be several times too narrow."]}, "run_times": {"this_property": ["r²SCAN single point, 15 runs (spin-polarised): from 8 s (24 atoms, 60 k-points) to 46 s (48 atoms, 30 k-points) on 16 vCPUs, summing to 4.9 min.", "UppASD, classical Heisenberg Monte Carlo temperature scan with the model's ground state and spin waves (4 spins and 20 couplings per cell, supercells of some thousands of spins): 23 s on 16 vCPUs (AMD EPYC).", "Together these used 85 vCPU-minutes."]}}